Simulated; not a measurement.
{"formula": "V4Cr3Fe2", "space_group": "P-3m1", "property": "plasma frequency and Fermi velocity", "method": {"name": "r²SCAN", "program": "The DFT code and BoltzTraP2 26.3.1", "known_error": "In our tests on 28 metals, its plasma frequencies missed the measured ones by 13% in the median and were mostly too high, most of all in the magnets Fe and FeSn, at 1.7 and 2.6 times the measured."}, "notes": ["BoltzTraP2 interpolated the bands from 5697 irreducible k-points. The sums over the Fermi surface are at 300 K, without spin–orbit coupling. The plasma frequency is Drude's, unscreened. All electrons are taken to have one mean free path λ, which isn't calculated. Correlations that make electrons heavier are left out.", "These are the figures of the magnetic order that is given, and can change much with that order.", "The remaining notes are on the crystal's structure and ground state.", "r²SCAN puts the magnetic metals Cr, Fe and Co too low in energy beside many of their compounds, so one that has been made can seem unstable, most of all where that element is among its competing phases.", "r²SCAN can give a metal moments that are too large, or that the real one lacks, and can choose the wrong order."], "values": {"plasma_frequency_eV": 2.36, "rms_fermi_velocity_1e5_m_per_s": 1.87, "resistivity_times_mean_free_path_1e-16_ohm_m2": 19.9, "lowest_plasma_frequency_eV": 1.34, "highest_plasma_frequency_eV": 2.73, "resistivity_times_mean_free_path_along_best_axis_1e-16_ohm_m2": 14.7, "resistivity_times_mean_free_path_along_worst_axis_1e-16_ohm_m2": 69.9}, "structure": {"cell": {"a": 4.156, "c": 7.664}, "sites": [["V", "2c", 0, 0, 0.3315], ["V", "2d", "1/3", "2/3", 0.1089], ["Cr", "1a", 0, 0, 0], ["Cr", "2d", "1/3", "2/3", 0.4417], ["Fe", "2d", "1/3", "2/3", 0.779]], "relaxed_in": "r²SCAN", "starting_structure": "a calculated one from the Alexandria database"}, "ground_state": {"method": "r²SCAN", "program": "dft", "energy_above_hull_meV_per_atom": 46, "magnetic_order": "antiferromagnetic"}, "notes_on_the_results": {"notes": ["The plasma frequency is 2.73 eV in the ab plane and 1.34 along c, with a root mean square of 2.36. On their own k-mesh, these sums have 0.78 states per eV and atom at the Fermi level.", "The resistivity times λ is 14.7 × 10⁻¹⁶ Ω m² in the ab plane and 69.9 along c, with a harmonic mean of 19.9."]}, "run_times": {"this_property": ["r²SCAN single point with band energies, 32 runs (18 atoms, 576 k-points, spin-polarised): from 43 s (bands at 122 k-points) to 2.4 min (bands at 320 k-points) on 16 vCPUs (Intel Xeon), summing to 48 min.", "BoltzTraP2, band interpolation and Boltzmann transport, 5 runs (18 atoms, 18 bands): from 6 s (42 irreducible k-points) to 36 s (2,093 irreducible k-points) on 4 vCPUs (AMD EPYC), summing to 63 s.", "BoltzTraP2, band interpolation and Boltzmann transport (18 atoms, 18 bands, 5,697 irreducible k-points): 3.2 min on 32 vCPUs (AMD EPYC).", "Together these used 15 vCPU-hours."]}}